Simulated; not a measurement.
{"material": "amorphous Ga₀.₆Be₀.₄O₀.₇₉N₀.₃₄ on GaN", "family": "amorphous insulators on GaN and silicon carbide", "design": {"channel": "GaN", "host": "Ga", "guest": "Be", "share": 0.4, "nitrogen": 0.3}, "what": "one cell of amorphous Ga₀.₆Be₀.₄O₀.₇₉N₀.₃₄", "formula": "Be26Ga39N21O53", "method": "Quenched from the melt with the learned potential PET-MAD, which also gave the vibrations, and relaxed with its cell in r²SCAN (our DFT code). The gap with vibrations is from one snapshot, so its difference from the gap at rest is noisy. A gap is at Γ. It passes over one filled level for every 20 anions, and up to as many empty ones that are spread over fewer than ten atoms. The optical permittivity is from r²SCAN in VASP.", "check_against_measurements": {"summary": "Barriers for holes were compared with 18 photoemission values from three groups, mostly of simple oxides on GaN. A change of insulator within one group's values was 0.63 eV off, against 1.03 eV for predicting no change, but among the metal oxides alone it was hardly better than predicting no change. Barriers for electrons failed the same check (1.6 eV off, no better than no change), and oxynitrides, the interface's own dipole and the other properties are unchecked.", "properties": {"barrier for holes": {"bar": "missed, with an error in a change of 0.63 eV, where 0.5 was allowed and predicting no change gives 1.03", "least_change_taken_as_resolved": "0.65 eV"}}, "failed": {"barrier for electrons": "an error in a change of 1.63 eV, against a bar of 0.50 and 1.60 for predicting no change"}}, "known_limit": "Against 12 measured cases on GaN and SiC, ten of this method's conduction edges were within about 0.8 eV, as often high as low. MgO's was about 3 eV too low, and that of an oxide of Al and Ti 1.5 eV too high. So a change in the barrier for electrons between insulators was no better than predicting none.", "caveats": ["By our own rule, a cell is partly crystallised if its cations' strongest Bragg peak is over half a perfect crystal's. Glassy ones have 0.15 to 0.4 of it, and some lie between.", "The hybrid's gaps of these glasses can miss those of real films by about 2 eV either way. Silica's is 9.9 eV against a measured 8.9 (Afanas'ev and Stesmans, 2000), and MgO's barriers on GaN are 2.3 eV for holes and 0.1 for electrons, against a measured 1.2 and 2.8 (Supardan and colleagues, 2019)."], "quench_ps": 14.7, "partly_crystallised": false, "density_g_cm3": 4.128, "optical_permittivity_zz": 3.583, "gap_ev": {"r2scan": 2.564, "hse06": 3.519, "dielectric_dependent_pbe0": 4.496, "dielectric_dependent_pbe0_with_vibrations": 4.335}, "cations": {"Be": {"anions_around": 3.423, "median_bond_angstrom": 1.599}, "Ga": {"anions_around": 3.949, "median_bond_angstrom": 1.893}}, "largest_force_left_ev_angstrom": 0.041, "structure_from_learned_potential": {"lattice_angstrom": [[11.823, 0.0, 0.0], [0.0, 11.823, 0.0], [0.0, 0.0, 11.823]], "sites_fractional": [["O", 0.6624, 0.4896, 0.7096], ["Ga", 0.2886, 0.2957, 0.5137], ["O", 0.6289, 0.0946, 0.9178], ["O", 0.7926, 0.3972, 0.343], ["O", 0.4435, 0.9919, 0.7895], ["Be", 0.5069, 0.9915, 0.6656], ["Ga", 0.7659, 0.8275, 0.533], ["Be", 0.7277, 0.1527, 0.8608], ["Be", 0.7084, 0.1267, 0.2647], ["O", 0.5958, 0.2852, 0.0673], ["O", 0.7777, 0.0991, 0.7546], ["Ga", 0.4689, 0.5791, 0.2549], ["O", 0.1794, 0.1152, 0.0512], ["Be", 0.5089, 0.7653, 0.0073], ["O", 0.239, 0.2897, 0.9266], ["N", 0.0145, 0.9568, 0.8664], ["N", 0.158, 0.2529, 0.5919], ["O", 0.4844, 0.8847, 0.5924], ["Be", 0.2768, 0.4611, 0.3766], ["O", 0.4063, 0.1154, 0.0018], ["Ga", 0.5669, 0.4455, 0.8226], ["Be", 0.955, 0.7543, 0.4068], ["Be", 0.8045, 0.8928, 0.3098], ["Ga", 0.2781, 0.0322, 0.4122], ["O", 0.4211, 0.2152, 0.2208], ["N", 0.9193, 0.2007, 0.4839], ["Ga", 0.9267, 0.0783, 0.7732], ["O", 0.5763, 0.3755, 0.3132], ["O", 0.1752, 0.5006, 0.2916], ["Be", 0.6881, 0.3171, 0.3517], ["Ga", 0.2202, 0.4829, 0.1307], ["Ga", 0.161, 0.8391, 0.5014], ["O", 0.7384, 0.5591, 0.4872], ["N", 0.4085, 0.5089, 0.3847], ["O", 0.7202, 0.8196, 0.3858], ["Be", 0.6971, 0.0301, 0.6637], ["O", 0.9379, 0.3416, 0.0751], ["O", 0.3743, 0.7043, 0.1863], ["Ga", 0.0061, 0.5667, 0.794], ["O", 0.6591, 0.7399, 0.6109], ["O", 0.3283, 0.676, 0.765], ["Ga", 0.7809, 0.5279, 0.8201], ["N", 0.6745, 0.4523, 0.9348], ["Ga", 0.1298, 0.9649, 0.7279], ["Ga", 0.262, 0.4338, 0.8734], ["O", 0.899, 0.7451, 0.5318], ["Ga", 0.368, 0.8241, 0.2824], ["O", 0.4661, 0.5688, 0.6101], ["N", 0.4389, 0.0441, 0.4194], ["Be", 0.6156, 0.7561, 0.3455], ["Ga", 0.1485, 0.2402, 0.7604], ["N", 0.1789, 0.8398, 0.6556], ["O", 0.2402, 0.1192, 0.2825], ["O", 0.1593, 0.4021, 0.7573], ["O", 0.0156, 0.045, 0.653], ["N", 0.0795, 0.6873, 0.8731], ["Ga", 0.0094, 0.8146, 0.931], ["O", 0.3729, 0.9542, 0.1894], ["Be", 0.3136, 0.7369, 0.0654], ["O", 0.9334, 0.8687, 0.3443], ["Ga", 0.0938, 0.0844, 0.9271], ["N", 0.2089, 0.0883, 0.8021], ["Be", 0.5702, 0.8161, 0.6739], ["O", 0.7967, 0.0283, 0.3107], ["Be", 0.8825, 0.0983, 0.235], ["Ga", 0.502, 0.3436, 0.1778], ["Ga", 0.7668, 0.5552, 0.3175], ["Ga", 0.2297, 0.0218, 0.1633], ["N", 0.418, 0.4712, 0.1427], ["O", 0.5425, 0.6411, 0.0287], ["Be", 0.408, 0.7495, 0.8367], ["N", 0.1267, 0.0025, 0.4545], ["N", 0.6085, 0.0551, 0.1747], ["O", 0.7696, 0.9844, 0.558], ["Ga", 0.1774, 0.7108, 0.7402], ["Be", 0.136, 0.348, 0.2752], ["O", 0.4451, 0.295, 0.491], ["N", 0.2596, 0.5489, 0.9878], ["Be", 0.1032, 0.811, 0.134], ["Ga", 0.885, 0.5879, 0.5499], ["O", 0.0023, 0.0757, 0.2134], ["Ga", 0.122, 0.4467, 0.6003], ["N", 0.9208, 0.472, 0.892], ["Ga", 0.9211, 0.3119, 0.9199], ["O", 0.7744, 0.8429, 0.1828], ["Ga", 0.4714, 0.064, 0.2615], ["Ga", 0.5385, 0.157, 0.4859], ["Be", 0.1444, 0.6375, 0.9971], ["Be", 0.4569, 0.8984, 0.4664], ["Be", 0.2146, 0.2461, 0.0448], ["N", 0.9983, 0.4777, 0.4904], ["O", 0.1496, 0.8988, 0.2169], ["O", 0.0084, 0.329, 0.2824], ["N", 0.9097, 0.6433, 0.3189], ["Ga", 0.5764, 0.9579, 0.867], ["O", 0.2502, 0.3212, 0.3592], ["O", 0.5336, 0.7486, 0.7953], ["O", 0.5026, 0.8189, 0.3625], ["N", 0.4191, 0.4798, 0.8339], ["O", 0.3876, 0.7758, 0.9647], ["N", 0.6676, 0.1874, 0.3961], ["Be", 0.6433, 0.7538, 0.8733], ["Ga", 0.5518, 0.1371, 0.0465], ["O", 0.7741, 0.2534, 0.9232], ["Be", 0.3857, 0.5308, 0.5151], ["Ga", 0.6649, 0.919, 0.1118], ["Ga", 0.7955, 0.1075, 0.4582], ["Be", 0.2931, 0.2389, 0.2575], ["Ga", 0.8755, 0.7173, 0.1761], ["O", 0.1876, 0.752, 0.0609], ["O", 0.8132, 0.2036, 0.2062], ["Ga", 0.6898, 0.5867, 0.023], ["O", 0.0933, 0.724, 0.4182], ["Ga", 0.0439, 0.973, 0.3164], ["O", 0.1045, 0.5894, 0.6694], ["N", 0.0086, 0.2015, 0.8477], ["O", 0.576, 0.0988, 0.6261], ["N", 0.8065, 0.5777, 0.1268], ["O", 0.2658, 0.4623, 0.5276], ["O", 0.2086, 0.3192, 0.1563], ["O", 0.7388, 0.6693, 0.8896], ["O", 0.9802, 0.7984, 0.0859], ["Ga", 0.3485, 0.0832, 0.8678], ["O", 0.6182, 0.6337, 0.2895], ["Be", 0.69, 0.329, 0.9877], ["Be", 0.4083, 0.5807, 0.7302], ["Be", 0.48, 0.3912, 0.4001], ["O", 0.875, 0.5806, 0.7039], ["Ga", 0.6263, 0.5893, 0.5922], ["O", 0.3022, 0.8647, 0.4192], ["Ga", 0.9328, 0.4994, 0.0567], ["Ga", 0.0507, 0.5765, 0.3627], ["N", 0.6108, 0.8525, 0.98], ["O", 0.6421, 0.924, 0.7302], ["O", 0.0734, 0.5566, 0.0887], ["Be", 0.9161, 0.2869, 0.1916], ["Ga", 0.0553, 0.1356, 0.5283], ["Ga", 0.9265, 0.3444, 0.4186], ["Ga", 0.4221, 0.5386, 0.9974]]}, "structure_after_r2scan": {"lattice_angstrom": [[11.791, -0.05, -0.095], [-0.05, 11.753, 0.108], [-0.095, 0.108, 11.889]], "sites_fractional": [["O", 0.6609, 0.4882, 0.7103], ["Ga", 0.2886, 0.2948, 0.5129], ["O", 0.626, 0.0999, 0.9164], ["O", 0.7897, 0.3985, 0.3485], ["O", 0.4422, 0.9954, 0.7871], ["Be", 0.5058, 0.992, 0.6659], ["Ga", 0.7675, 0.8277, 0.5343], ["Be", 0.7279, 0.1551, 0.8613], ["Be", 0.7067, 0.1262, 0.2648], ["O", 0.5926, 0.2861, 0.0668], ["O", 0.7754, 0.1028, 0.7556], ["Ga", 0.4688, 0.5788, 0.2538], ["O", 0.1774, 0.1151, 0.0516], ["Be", 0.513, 0.7645, 0.0061], ["O", 0.2491, 0.2888, 0.9336], ["N", 0.0127, 0.9577, 0.8649], ["N", 0.1588, 0.2463, 0.5865], ["O", 0.4841, 0.8846, 0.5947], ["Be", 0.2766, 0.4608, 0.3758], ["O", 0.407, 0.1016, 0.0028], ["Ga", 0.5664, 0.4431, 0.823], ["Be", 0.9553, 0.754, 0.4068], ["Be", 0.8054, 0.8921, 0.3099], ["Ga", 0.2775, 0.0292, 0.4103], ["O", 0.4179, 0.2141, 0.2201], ["N", 0.9181, 0.1994, 0.4828], ["Ga", 0.9248, 0.0799, 0.7712], ["O", 0.574, 0.3768, 0.3115], ["O", 0.174, 0.4999, 0.2921], ["Be", 0.6858, 0.317, 0.3506], ["Ga", 0.2237, 0.4825, 0.1279], ["Ga", 0.1585, 0.8396, 0.5017], ["O", 0.7369, 0.5609, 0.4898], ["N", 0.4084, 0.51, 0.3843], ["O", 0.7208, 0.8207, 0.3875], ["Be", 0.6965, 0.0308, 0.6658], ["O", 0.9441, 0.339, 0.0747], ["O", 0.375, 0.7058, 0.1859], ["Ga", 0.0048, 0.5697, 0.7953], ["O", 0.6602, 0.7413, 0.6134], ["O", 0.3296, 0.678, 0.7643], ["Ga", 0.781, 0.5276, 0.8206], ["N", 0.6762, 0.4516, 0.9339], ["Ga", 0.1245, 0.9632, 0.7292], ["Ga", 0.2641, 0.4309, 0.8726], ["O", 0.9007, 0.7451, 0.531], ["Ga", 0.3677, 0.8206, 0.2861], ["O", 0.4646, 0.5715, 0.6101], ["N", 0.4385, 0.0426, 0.4194], ["Be", 0.6155, 0.756, 0.3487], ["Ga", 0.146, 0.2351, 0.7503], ["N", 0.1764, 0.8418, 0.6556], ["O", 0.2387, 0.1162, 0.2803], ["O", 0.1688, 0.3942, 0.7513], ["O", 0.0122, 0.0456, 0.6521], ["N", 0.0799, 0.6893, 0.8726], ["Ga", 0.0077, 0.8138, 0.9303], ["O", 0.3742, 0.9517, 0.1917], ["Be", 0.3165, 0.744, 0.0658], ["O", 0.9347, 0.869, 0.3433], ["Ga", 0.0944, 0.0866, 0.9252], ["N", 0.207, 0.0873, 0.8028], ["Be", 0.5717, 0.8161, 0.6764], ["O", 0.7955, 0.028, 0.3125], ["Be", 0.879, 0.1009, 0.2381], ["Ga", 0.4989, 0.3431, 0.1762], ["Ga", 0.7646, 0.5563, 0.3224], ["Ga", 0.2333, 0.0202, 0.1609], ["N", 0.4143, 0.4722, 0.1419], ["O", 0.545, 0.6401, 0.0298], ["Be", 0.41, 0.7507, 0.8362], ["N", 0.1253, 0.0013, 0.4519], ["N", 0.6083, 0.0542, 0.1757], ["O", 0.7684, 0.9845, 0.5619], ["Ga", 0.1783, 0.712, 0.7418], ["Be", 0.1356, 0.3524, 0.2756], ["O", 0.4461, 0.2952, 0.4915], ["N", 0.2583, 0.5484, 0.9828], ["Be", 0.1036, 0.8096, 0.1312], ["Ga", 0.8855, 0.5868, 0.5511], ["O", 0.9978, 0.0814, 0.2126], ["Ga", 0.1241, 0.4497, 0.6005], ["N", 0.9228, 0.4726, 0.893], ["Ga", 0.9239, 0.3118, 0.9202], ["O", 0.7752, 0.8424, 0.184], ["Ga", 0.472, 0.0638, 0.2627], ["Ga", 0.5378, 0.1565, 0.4849], ["Be", 0.1462, 0.6385, 0.995], ["Be", 0.4582, 0.8979, 0.4686], ["Be", 0.2139, 0.2465, 0.0479], ["N", 0.9979, 0.4778, 0.4927], ["O", 0.1466, 0.8993, 0.2134], ["O", 0.0074, 0.3323, 0.2842], ["N", 0.9086, 0.6434, 0.3197], ["Ga", 0.5747, 0.9615, 0.8677], ["O", 0.251, 0.3195, 0.359], ["O", 0.5349, 0.7469, 0.7962], ["O", 0.5023, 0.8166, 0.368], ["N", 0.4202, 0.4821, 0.835], ["O", 0.3907, 0.7766, 0.9635], ["N", 0.6651, 0.1855, 0.3936], ["Be", 0.6469, 0.7565, 0.8718], ["Ga", 0.5512, 0.1362, 0.0466], ["O", 0.7763, 0.2527, 0.9273], ["Be", 0.3857, 0.5322, 0.5139], ["Ga", 0.6646, 0.9189, 0.1128], ["Ga", 0.793, 0.1063, 0.4588], ["Be", 0.29, 0.2381, 0.2574], ["Ga", 0.8744, 0.7158, 0.1756], ["O", 0.1898, 0.7559, 0.0578], ["O", 0.8107, 0.2073, 0.2084], ["Ga", 0.6921, 0.5856, 0.0207], ["O", 0.0926, 0.722, 0.4202], ["Ga", 0.0444, 0.9744, 0.3114], ["O", 0.106, 0.5877, 0.6741], ["N", 0.0084, 0.2035, 0.8437], ["O", 0.5764, 0.0992, 0.626], ["N", 0.8089, 0.5753, 0.1252], ["O", 0.2655, 0.4625, 0.5252], ["O", 0.2061, 0.3189, 0.1582], ["O", 0.742, 0.6712, 0.8886], ["O", 0.9797, 0.7954, 0.084], ["Ga", 0.3473, 0.0829, 0.8674], ["O", 0.6188, 0.6357, 0.29], ["Be", 0.6913, 0.3278, 0.9898], ["Be", 0.4091, 0.5828, 0.7301], ["Be", 0.4799, 0.3917, 0.3997], ["O", 0.8741, 0.5815, 0.7039], ["Ga", 0.6259, 0.5903, 0.5938], ["O", 0.2994, 0.8612, 0.4189], ["Ga", 0.9353, 0.4991, 0.057], ["Ga", 0.0503, 0.5754, 0.3635], ["N", 0.6144, 0.8541, 0.9791], ["O", 0.6426, 0.9242, 0.7348], ["O", 0.0766, 0.5586, 0.089], ["Be", 0.9199, 0.2847, 0.1911], ["Ga", 0.0542, 0.1315, 0.5242], ["Ga", 0.9259, 0.3448, 0.4189], ["Ga", 0.4212, 0.5404, 0.9954]]}, "run_times": ["r²SCAN and HSE06 on the channel's crystal in our DFT code (4 atoms): 11 s on 16 vCPUs (Intel Xeon).", "melt, quench and vibrations of the glass with PET-MAD, 6 runs (139 atoms): 2,991 to 3,067 s each on 4 vCPUs (AMD EPYC).", "r²SCAN relaxation of the glass in our DFT code, 6 runs (139 atoms): 211 to 377 s each on 16 vCPUs (AMD EPYC, Intel Xeon).", "levels of the glass in our DFT code, once with HSE06 and twice with dielectric-dependent PBE0, 6 runs (139 atoms): 405 to 695 s each on 16 vCPUs (AMD EPYC, Intel Xeon).", "melt and quench of the insulator on the channel with PET-MAD, 10 runs (325 atoms): 793 to 2,318 s each on 16 vCPUs (AMD EPYC, Intel Xeon).", "r²SCAN relaxation of the stack in our DFT code, 10 runs (415 atoms): 409 to 897 s each on 16 vCPUs (AMD EPYC, Intel Xeon)."]}